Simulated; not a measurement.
{"material": "Hf(0001) on KCl(001) (rock salt structure)", "family": "metal films on oxides and halides", "design": {"metal": "Hf(0001)", "substrate": "KCl(001)"}, "interface": "Hf(0001) on KCl(001) (rock salt structure)", "metal_structure": "hcp", "model": "A clean film on a clean face, at 0 K. It is strained to a common cell with at least six of its atoms to a layer, and never to a smaller one or a multiple of that, even where the two lattices match, so it usually meets the face at many different sites. The work of adhesion is the work to part them, or twice the metal's surface energy if that is less. The contact angle follows from it by the Young–Dupré equation.", "method": "r²SCAN+rVV10 with PAW at 450 eV, in the DFT code. The learned potential PET-MAD searched for the face's reconstruction and the film's placing, and DFT relaxed the lowest that it found, with the ceramic's lower half held and the film's outer layers rigid. There is no dipole correction. Each material's crystal and surface energy, and an insulator's band edges, were calculated once beforehand, and aren't among this design's timed runs.", "check_against_measurements": {"summary": "The work of adhesion was compared with published wetting, mostly read at second hand (Harding 1970, Ogino 1973, Li 1992, Gladkikh 2015, and others). Nearly all is of liquid drops, whose works were divided by 0.78, the median ratio of the liquids' measured tensions to the calculated surface energies. On 46 pairs, changes were 0.73 J/m² off, against 0.84 for predicting none, but changes of substrate alone were no better than predicting none, and Fe, Co and Ni on silica came out about 1 J/m² too low. So the least change is supported only for a change of metal. A single contact angle, fitted to all pairs, does better, at 0.60. Pairs that reacted in the laboratory were left out, though some are allowed here, such as Ti on MgO. The angle was not scored, and the height and the barrier are unchecked. Three pairs that were found later, on Y₂O₃ and BaTiO₃, were missed by 0.4 to 0.6 J/m², and leave those figures nearly as they are. Only 16 of the listed crystals were compared, so the rest are unchecked, as are films of Sb, Bi and compounds.", "properties": {"work of adhesion": {"bar": "missed, with an error in a change of 0.73 J/m² where at most 0.45 was allowed, and 73% of signs right where 80% were needed", "least_change_taken_as_resolved": "0.8 J/m²"}}, "failed": {"a work of adhesion's change between two substrates": "an error in a change of 0.68 J/m², against a bar of 0.45 and 0.60 for predicting no change"}}, "work_of_adhesion_J_per_m2": 0.47, "work_to_part_J_per_m2": 0.47, "work_to_part_before_sides_relax_J_per_m2": 0.73, "work_to_part_by_PET_MAD_J_per_m2": 0.35, "given_back_as_sides_relax_J_per_m2": {"film": 0.16, "ceramic": 0.1}, "contact_angle_degrees": 142, "metal_surface_energy_J_per_m2": 2.17, "ceramic_surface_energy_mean_of_both_faces_J_per_m2": 0.21, "first_layer_above_highest_ceramic_atom_angstrom": 2.97, "first_layer_to_nearest_ceramic_atom": {"Hf–K": {"least_angstrom": 3.69, "mean_angstrom": 4.01, "film_atoms": 16, "film_atoms_near_the_least": 8, "near_means_within_angstrom": 0.35}, "Hf–Cl": {"least_angstrom": 2.61, "mean_angstrom": 3.89, "film_atoms": 16, "film_atoms_near_the_least": 4, "near_means_within_angstrom": 0.35}}, "in_the_top_angstrom_of_a_cell_of_the_bare_face": "1 Cl and 1 K", "area_angstrom2": 136.1, "film_principal_strains": [-0.0113, -0.0214], "angle_as_laid_between_film_shortest_in_plane_bond_and_face_shortest_repeat_degrees": 15.3, "k_mesh": [4, 1, 1], "electron_barrier_with_HSE06_edges_eV": 1.94, "ceramic_HSE06_gap_on_its_mesh_eV": 6.6, "barrier_range_over_the_middle_atoms_eV": 0.77, "barrier_definition": "The bulk's HSE06 conduction edge, lined up on the electrostatic potential at the slab's middle atoms, less the slab's r²SCAN+rVV10 Fermi level. The range is the span of those atoms' line-ups. That span is between single sites of a thin, relaxed slab, and isn't the mean's error. In 173 test designs the innermost atoms alone moved the mean by at most about 0.25 eV.", "bulk_HSE06_and_r2SCAN_edges_seconds_on_16_CPUs": 6, "structure_relaxed_by_PET_MAD": {"cell_angstrom": [[4.409, 4.409, 0.0], [-17.636, 13.227, 0.0], [0.0, 0.0, 28.552]], "elements": ["K", "K", "K", "K", "K", "K", "K", "Cl", "Cl", "Cl", "Cl", "Cl", "Cl", "Cl", "K", "K", "K", "K", "K", "K", "K", "Cl", "Cl", "Cl", "Cl", "Cl", "Cl", "Cl", "K", "K", "K", "K", "K", "K", "K", "Cl", "Cl", "Cl", "Cl", "Cl", "Cl", "Cl", "Hf", "Hf", "Hf", "Hf", "Hf", "Hf", "Hf", "Hf", "Hf", "Hf", "Hf", "Hf", "Hf", "Hf", "Hf", "Hf", "Hf", "Hf", "Hf", "Hf", "Hf", "Hf", "Hf", "Hf", "Hf", "Hf", "Hf", "Hf", "Hf", "Hf", "Hf", "Hf", "Hf", "Hf", "Hf", "Hf", "Hf", "Hf", "Hf", "Hf", "Hf", "Hf", "Hf", "Hf", "Hf", "Hf", "Hf", "Hf", "Hf", "Hf", "Hf", "Hf", "Hf", "Hf", "Hf", "Hf", "Hf", "Hf", "Hf", "Hf", "Hf", "Hf", "Hf", "Hf"], "positions_angstrom": [[-11.021, 15.431, 5.518], [-6.612, 11.022, 5.518], [-11.021, 11.022, 5.518], [-2.203, 6.613, 5.518], [-6.612, 6.613, 5.518], [-15.43, 15.431, 5.518], [-2.203, 2.204, 5.518], [-13.227, 13.227, 5.5], [-8.818, 8.818, 5.5], [-8.818, 13.227, 5.5], [-4.409, 4.409, 5.5], [-4.409, 8.818, 5.5], [0.0, 0.0, 5.5], [0.0, 4.409, 5.5], [-13.227, 13.227, 8.635], [-8.818, 8.818, 8.635], [-8.818, 13.227, 8.635], [-4.409, 4.409, 8.635], [-4.409, 8.818, 8.635], [0.0, 0.0, 8.635], [-0.0, 4.409, 8.635], [-11.022, 15.431, 8.635], [-6.613, 11.022, 8.635], [-11.022, 11.022, 8.635], [-2.204, 6.613, 8.635], [-6.613, 6.613, 8.635], [2.204, 2.204, 8.635], [-2.204, 2.204, 8.635], [-10.785, 15.168, 11.736], [-6.559, 10.963, 11.743], [-10.978, 10.952, 11.918], [-2.362, 6.738, 11.752], [-6.652, 6.619, 11.891], [2.313, 2.056, 11.962], [-2.338, 2.292, 11.924], [-13.147, 13.123, 11.59], [-8.8, 8.798, 11.633], [-8.655, 13.032, 12.255], [-4.48, 4.448, 11.593], [-4.483, 8.855, 12.255], [0.349, -0.392, 12.338], [-0.262, 4.624, 12.282], [-11.482, 13.686, 15.488], [-9.332, 15.836, 15.492], [-12.42, 16.777, 14.957], [-15.381, 17.471, 15.547], [-10.168, 18.937, 15.562], [-13.119, 19.733, 15.551], [-16.215, 20.573, 15.563], [-19.222, 21.31, 15.481], [-22.252, 22.196, 14.926], [-13.926, 22.689, 14.946], [-16.959, 23.576, 15.482], [-20.074, 24.432, 15.575], [-23.101, 25.189, 15.475], [-26.169, 26.116, 14.922], [-20.84, 27.452, 15.471], [-23.95, 28.309, 15.574], [-9.711, 14.07, 17.904], [-7.593, 16.363, 17.966], [-10.613, 17.118, 17.903], [-13.592, 17.95, 17.916], [-12.76, 14.969, 17.902], [-11.407, 20.176, 18.034], [-14.431, 21.01, 17.926], [-17.503, 21.861, 17.956], [-20.516, 22.616, 17.903], [-16.652, 18.788, 17.925], [-19.624, 19.574, 17.913], [-18.258, 24.874, 17.903], [-21.366, 25.724, 17.949], [-24.38, 26.48, 17.899], [-23.483, 23.431, 17.893], [-22.121, 28.739, 17.898], [-11.51, 13.661, 20.538], [-9.306, 15.865, 20.538], [-12.337, 16.692, 20.538], [-15.368, 17.519, 20.538], [-10.132, 18.896, 20.538], [-13.164, 19.723, 20.538], [-16.195, 20.55, 20.538], [-19.226, 21.376, 20.538], [-22.257, 22.203, 20.538], [-13.99, 22.754, 20.538], [-17.021, 23.581, 20.538], [-20.053, 24.408, 20.538], [-23.084, 25.234, 20.538], [-26.115, 26.061, 20.538], [-20.879, 27.439, 20.538], [-23.91, 28.265, 20.538], [-9.765, 14.12, 23.052], [-7.561, 16.325, 23.052], [-10.592, 17.151, 23.052], [-13.623, 17.978, 23.052], [-12.796, 14.947, 23.052], [-11.418, 20.182, 23.052], [-14.45, 21.009, 23.052], [-17.481, 21.836, 23.052], [-20.512, 22.662, 23.052], [-16.654, 18.805, 23.052], [-19.685, 19.631, 23.052], [-18.307, 24.867, 23.052], [-21.339, 25.694, 23.052], [-24.37, 26.52, 23.052], [-23.543, 23.489, 23.052], [-22.165, 28.725, 23.052]]}, "structure_relaxed_by_DFT": {"cell_angstrom": [[4.409, 4.409, 0.0], [-17.636, 13.227, 0.0], [0.0, 0.0, 28.552]], "elements": ["K", "K", "K", "K", "K", "K", "K", "Cl", "Cl", "Cl", "Cl", "Cl", "Cl", "Cl", "K", "K", "K", "K", "K", "K", "K", "Cl", "Cl", "Cl", "Cl", "Cl", "Cl", "Cl", "K", "K", "K", "K", "K", "K", "K", "Cl", "Cl", "Cl", "Cl", "Cl", "Cl", "Cl", "Hf", "Hf", "Hf", "Hf", "Hf", "Hf", "Hf", "Hf", "Hf", "Hf", "Hf", "Hf", "Hf", "Hf", "Hf", "Hf", "Hf", "Hf", "Hf", "Hf", "Hf", "Hf", "Hf", "Hf", "Hf", "Hf", "Hf", "Hf", "Hf", "Hf", "Hf", "Hf", "Hf", "Hf", "Hf", "Hf", "Hf", "Hf", "Hf", "Hf", "Hf", "Hf", "Hf", "Hf", "Hf", "Hf", "Hf", "Hf", "Hf", "Hf", "Hf", "Hf", "Hf", "Hf", "Hf", "Hf", "Hf", "Hf", "Hf", "Hf", "Hf", "Hf", "Hf", "Hf"], "positions_angstrom": [[-11.021, 15.431, 5.518], [-6.612, 11.022, 5.518], [-11.021, 11.022, 5.518], [-2.203, 6.613, 5.518], [-6.612, 6.613, 5.518], [-15.43, 15.431, 5.518], [-2.203, 2.204, 5.518], [-13.227, 13.227, 5.5], [-8.818, 8.818, 5.5], [-8.818, 13.227, 5.5], [-4.409, 4.409, 5.5], [-4.409, 8.818, 5.5], [0.0, 0.0, 5.5], [0.0, 4.409, 5.5], [-13.227, 13.227, 8.635], [-8.818, 8.818, 8.635], [-8.818, 13.227, 8.635], [-4.409, 4.409, 8.635], [-4.409, 8.818, 8.635], [0.0, 0.0, 8.635], [0.0, 4.409, 8.635], [-11.022, 15.431, 8.635], [-6.613, 11.022, 8.635], [-11.022, 11.022, 8.635], [-2.204, 6.613, 8.635], [-6.613, 6.613, 8.635], [2.204, 2.204, 8.635], [-2.204, 2.204, 8.635], [-10.784, 15.174, 11.741], [-6.572, 10.957, 11.736], [-10.937, 10.912, 11.899], [-2.36, 6.753, 11.749], [-6.666, 6.633, 11.888], [2.379, 2.002, 11.977], [-2.398, 2.378, 11.986], [-13.097, 13.077, 11.576], [-8.793, 8.766, 11.584], [-8.655, 13.035, 12.31], [-4.513, 4.496, 11.587], [-4.491, 8.864, 12.308], [0.346, -0.377, 12.414], [-0.253, 4.636, 12.33], [-11.474, 13.685, 15.506], [-9.327, 15.836, 15.507], [-12.428, 16.791, 14.968], [-15.393, 17.471, 15.556], [-10.148, 18.919, 15.587], [-13.114, 19.75, 15.548], [-16.23, 20.581, 15.585], [-19.215, 21.301, 15.489], [-22.216, 22.172, 14.913], [-13.892, 22.662, 14.925], [-16.937, 23.571, 15.486], [-20.072, 24.429, 15.594], [-23.094, 25.185, 15.488], [-26.148, 26.107, 14.909], [-20.822, 27.452, 15.486], [-23.954, 28.312, 15.598], [-9.68, 14.041, 17.835], [-7.61, 16.38, 17.923], [-10.63, 17.1, 17.851], [-13.578, 17.937, 17.849], [-12.74, 14.992, 17.851], [-11.402, 20.166, 17.988], [-14.412, 21.03, 17.86], [-17.525, 21.886, 17.919], [-20.541, 22.591, 17.832], [-16.673, 18.768, 17.865], [-19.589, 19.537, 17.836], [-18.234, 24.898, 17.831], [-21.385, 25.745, 17.909], [-24.402, 26.458, 17.84], [-23.45, 23.399, 17.826], [-22.101, 28.761, 17.841], [-11.524, 13.669, 20.506], [-9.32, 15.874, 20.506], [-12.351, 16.7, 20.506], [-15.382, 17.527, 20.506], [-10.146, 18.905, 20.506], [-13.177, 19.732, 20.506], [-16.208, 20.558, 20.506], [-19.24, 21.385, 20.506], [-22.271, 22.212, 20.506], [-14.004, 22.763, 20.506], [-17.035, 23.589, 20.506], [-20.066, 24.416, 20.506], [-23.097, 25.243, 20.506], [-26.128, 26.069, 20.506], [-20.893, 27.447, 20.506], [-23.924, 28.274, 20.506], [-9.779, 14.129, 23.02], [-7.574, 16.333, 23.02], [-10.606, 17.16, 23.02], [-13.637, 17.986, 23.02], [-12.81, 14.955, 23.02], [-11.432, 20.191, 23.02], [-14.463, 21.018, 23.02], [-17.494, 21.844, 23.02], [-20.526, 22.671, 23.02], [-16.668, 18.813, 23.02], [-19.699, 19.64, 23.02], [-18.321, 24.875, 23.02], [-21.352, 25.702, 23.02], [-24.383, 26.529, 23.02], [-23.557, 23.498, 23.02], [-22.179, 28.733, 23.02]]}, "notes_on_the_results": {"warnings": ["The ceramic's top, from which the height is taken, is at its highest Cl, and 0.64 Å above the bare face's. Of the atoms in its outer 1 Å, 4 of 7 Cl have risen by 0.53 to 0.64 Å, 4 of 7 K have risen by 0.14 to 0.24 Å and 3 of 7 Cl have sunk by 0.19 to 0.20 Å. The rest have kept their heights within 0.1 Å.", "The ceramic itself would cleave for less than the work of adhesion, at 0.41 J/m²."]}, "run_times": ["search of a film's placings with PET-MAD (106 atoms): 101 s on 16 vCPUs (AMD EPYC).", "r²SCAN+rVV10 relaxation of a slab, 5 runs (42 to 106 atoms): 40 to 727 s each on 16 vCPUs (AMD EPYC, Intel Xeon).", "r²SCAN+rVV10 levels of a slab (106 atoms): 125 s on 16 vCPUs (AMD EPYC)."]}